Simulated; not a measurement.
{"formula": "BaMg2Bi2", "space_group": "P-3m1", "property": "Seebeck coefficient against doping and temperature", "of": {"carriers": "electrons"}, "method": {"name": "Boltzmann equation at a constant relaxation time, on HSE06's bands with spin–orbit coupling, as our own script fitted them to its levels and r²SCAN's", "program": "The DFT code and BoltzTraP2 26.3.1", "known_error": "In our tests on 16 doped crystals with gaps under 1 eV in r²SCAN, it missed 66 measured coefficients by 20 μV/K in the median, and nine in ten by under 70. Our checks add no k-points between the lines that a note describes, so a value can occasionally be off by several times what they show, above all where many bands cross near an edge, as in a supercell."}, "notes": ["The undoped values hang on the gap, and the coefficient above all on the assumption that electrons and holes have the same relaxation time. At 300 K they hold only for a perfect crystal, since a real one's defects can outnumber so few carriers.", "Each mass is that of one parabolic band with as many electrons and the same conductivity or Seebeck coefficient. Those are of the electrons alone, and count the undoped crystal's own among them.", "The values without an axis are for grains of all orientations side by side.", "While one sign of carrier conducts, the coefficient depends on how the relaxation time changes with energy, and not on its length. The second set of values has scattering in proportion to the density of states, which in doped crystals missed measurements by more, nearly always falling short, and sometimes had the wrong sign.", "The highest power factor is sought among the dopings of 10¹⁷ to 10²¹ per cm³ that give the coefficient the carriers' own sign, and leave the Fermi level within 0.5 eV of the gap.", "Doping only moves the Fermi level in the static crystal's bands, which is crude at 10²¹ per cm³. Phonon drag and polarons are left out, and whether the crystal can be so doped or so heated isn't calculated.", "The remaining notes are on the crystal's structure and ground state.", "The ground state's two gaps alone don't show whether spin–orbit coupling has inverted the bands.", "Without spin–orbit coupling, the gap in r²SCAN+rVV10 of a compound of Pb, Bi or Po can be far wider than the real one, as it is in PbTe and Bi₂Te₃.", "With spin–orbit coupling a gap in r²SCAN+rVV10 is usually too narrow, unless the bands are inverted, so it needn't be nearer the real one than the gap without."], "structure": {"cell": {"a": 4.864, "c": 8.247}, "sites": [["Ba", "1a", 0, 0, 0], ["Mg", "2d", "1/3", "2/3", 0.3778], ["Bi", "2d", "1/3", "2/3", 0.7357]], "relaxed_in": "r²SCAN+rVV10", "starting_structure": "a measured one from the Crystallography Open Database"}, "values": {"net_doping_per_cm3": [1e+18, 1e+19, 1e+20, 1e+21], "seebeck_coefficient_microvolt_per_K": {"300 K": [-433, -277, -134, -38], "600 K": [-560, -396, -214, -73], "900 K": [-154, -416, -266, -103]}, "seebeck_coefficient_with_scattering_by_density_of_states_microvolt_per_K": {"300 K": [-202, null, null, -17], "600 K": [-350, -176, null, -35], "900 K": [null, -225, null, -49]}, "seebeck_coefficient_by_axis_microvolt_per_K": {"a": {"300 K": [-454, -290, -137, -40], "600 K": [-572, -402, -218, -76], "900 K": [-224, -429, -270, -105]}, "c": {"300 K": [null, null, -110, -15], "600 K": [null, null, -182, -41], "900 K": [162, -304, -230, -74]}}, "conductivity_over_relaxation_time_1e18_per_ohm_m_s": {"300 K": [null, 1.1, 9.1, 68], "600 K": [0.094, 0.89, 8.3, 66], "900 K": [0.32, 0.84, 7.6, 63]}, "conductivity_over_relaxation_time_by_axis_1e18_per_ohm_m_s": {"a": {"300 K": [0.15, 1.4, 12, 94], "600 K": [0.12, 1.2, 11, 92], "900 K": [0.4, 1.1, 10, 88]}, "c": {"300 K": [null, null, 3.0, 15], "600 K": [null, null, 2.5, 14], "900 K": [0.17, 0.26, 2.1, 13]}}, "undoped_seebeck_coefficient_microvolt_per_K": {"300 K": null, "600 K": -51, "900 K": -41}, "undoped_seebeck_coefficient_with_scattering_by_density_of_states_microvolt_per_K": {"300 K": -595, "600 K": null, "900 K": null}, "undoped_seebeck_coefficient_by_axis_microvolt_per_K": {"a": {"300 K": -172, "600 K": -129, "900 K": -115}, "c": {"300 K": null, "600 K": null, "900 K": 246}}, "undoped_conductivity_over_relaxation_time_1e18_per_ohm_m_s": {"300 K": 4.4e-05, "600 K": 0.027, "900 K": 0.32}, "undoped_conductivity_over_relaxation_time_by_axis_1e18_per_ohm_m_s": {"a": {"300 K": 5.1e-05, "600 K": 0.032, "900 K": 0.38}, "c": {"300 K": null, "600 K": 0.017, "900 K": 0.2}}, "undoped_carriers_of_each_sign_per_cm3": {"300 K": 180000000000000.0, "600 K": 1.5e+17, "900 K": 1.9e+18}, "fermi_level_above_the_conduction_band_bottom_eV": {"300 K": [-0.02, 0.04, 0.12, 0.33], "600 K": [-0.17, -0.05, 0.09, 0.32], "900 K": [-0.27, -0.16, 0.03, 0.3]}, "conductivity_mass_in_electron_masses": {"300 K": [null, 0.26, 0.31, 0.42], "600 K": [0.31, 0.32, 0.34, 0.43], "900 K": [0.36, 0.36, 0.37, 0.45]}, "seebeck_mass_in_electron_masses": {"300 K": [0.62, 0.84, 1.1, 1.3], "600 K": [1.1, 1.1, 1.2, 1.3], "900 K": [1.2, 1.2, 1.2, 1.2]}, "highest_power_factor_over_relaxation_time_1e10_W_per_m_K2_s": {"300 K": null, "600 K": 44, "900 K": 74}, "doping_at_that_power_factor_per_cm3": {"300 K": null, "600 K": 3e+20, "900 K": 5e+20}, "seebeck_coefficient_at_that_power_factor_microvolt_per_K": {"300 K": null, "600 K": -137, "900 K": -149}, "gap_of_these_bands_eV": 0.5}, "ground_state": {"method": "r²SCAN+rVV10", "program": "dft", "energy_above_hull_meV_per_atom": 0, "magnetic_order": "none"}, "notes_on_the_results": {"notes": ["The bands are r²SCAN's, corrected by a fit to HSE06's own levels at 47 k-points. Near the edges the fit misses a point that is left out of it by about 5 meV, on average.", "The bands have a gap of 0.50 eV, against a gap of 0.50 eV in r²SCAN with spin–orbit coupling.", "Within 0.3 eV of their bottom, the conduction bands have minima at Γ (one valley) and at M (3 valleys, 0.07 eV higher). Valleys with a barrier of under 15 meV between them count as one. Where two bands cross, the interpolation can make the crossing look like a valley.", "The sums count the calculated bands' states within 1.2 eV of the band edges, with BoltzTraP2's limit on the Fermi function's argument (fd._FD_XMAX) set to 60. For the second set, our script finds the mean squared velocity at each energy in bins of 0.005 meV, on up to eight randomly shifted k-meshes.", "BoltzTraP2 interpolated the bands from 1,385 k-points that symmetry leaves distinct, and misses further points near the edges by about 1 meV. The crystal's lattice planes lie up to 8.2 Å apart, so each k-point near a band edge was put on a line of 16 across the zone, at right angles to those planes. As a check, the sums were repeated with lines of half as many, and with a Fourier series that is smoother from one line to the next, each time with other random shifts. That changes the given tables of Seebeck coefficients and conductivities by 5% or less, with a coefficient's size taken as at least 86 μV/K and at most 500. Any that it changes by over 5%, or doesn't give, is null, as is an axis's coefficient wherever its conductivity is. So is any mass or power factor that rests on one, or itself changes by over 10%, or whose best doping isn't settled.", "The undoped crystal's own electrons and holes change the coefficient by 10 μV/K or more up to 10¹⁸ per cm³ at 600 K and up to 10¹⁹ at 900 K, and the second set's often at heavier doping and lower temperature too. Those values hang on the gap, and on giving electrons and holes the same relaxation time."]}, "run_times": {"this_property": ["r²SCAN single point, 2 runs (5 atoms): 4 s (75 k-points) and 6 s (288 k-points) on 4 vCPUs (AMD EPYC).", "r²SCAN single point with band energies, 3 runs (5 atoms, 75 k-points): from 5 s (bands at 12 k-points) to 8 s (bands at 68 k-points) on 4 vCPUs (AMD EPYC), summing to 19 s.", "r²SCAN+SOC single point with band energies, 10 runs (5 atoms, 75 k-points): from 7 s (bands at 45 k-points) to 44 s (bands at 180 k-points) on 16 vCPUs, summing to 4.5 min.", "r²SCAN+SOC single point with band energies, 4 runs (5 atoms, 75 k-points): from 9 s (bands at 3 k-points) to 15 s (bands at 4 k-points) on 4 vCPUs (AMD EPYC), summing to 46 s.", "Gaussian-process model of a hybrid's correction to the bands, 3 runs: 1 to 2 s each on 4 vCPUs (Intel Xeon), summing to 4 s.", "HSE06+SOC single point with band energies, 2 runs (5 atoms, 48 k-points, light settings): 70 s (bands at 17 k-points) and 73 s (bands at 21 k-points) on 16 vCPUs (AMD EPYC).", "BoltzTraP2, band interpolation and Boltzmann transport, 3 runs (5 atoms, 5 bands): from 44 s to 94 s (both of those: 1,385 irreducible k-points) on 4 vCPUs (AMD EPYC), summing to 3.2 min.", "BoltzTraP2, band interpolation and search for valleys (5 atoms, 5 bands, 315 irreducible k-points): 22 s on 4 vCPUs (AMD EPYC).", "Together these used 2.2 vCPU-hours."]}}